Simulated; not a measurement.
{"formula": "YbIrSn", "space_group": "P-62m", "property": "optical response and colour of a metal", "method": {"name": "r²SCAN", "program": "dft", "known_error": "In our tests on 21 metals, its reflectance near 633 nm missed the measured one by 4 percentage points in the median, but by 19 to 28 in copper, TiN and AuAl₂, and in an earlier test by 38 in VN."}, "notes": ["The spectrum is that of independent particles, without local fields or spin–orbit coupling. The free electrons' damping isn't calculated, but taken as 0.1 eV. The transitions between bands are smeared by 0.1 eV, and their lifetimes, which would smooth peaks and dips, are left out.", "A reflectance is a flat surface's at normal incidence, and the colour is that of its mirror reflection in daylight. They and ε are means over polarisations. The film is free-standing and has that mean ε, and the sunlight is AM1.5G. The sphere is far smaller than the wavelength, and a value for a range is a mean over photon energy. The dip is the lowest clear local minimum from 390 to 750 nm, and its place is only rough.", "Correlation, which makes the electrons of a narrow f band heavier, is left out, so the real plasma energies are probably lower. r²SCAN misplaces the f levels of Yb, so the transitions from or to them are unreliable.", "The lowest plasmon is taken as the first energy at which ε₁ rises through zero with an ε₂ under 2, or under 5 if that zero is sharp. The strongest peak of energy loss can lie far higher. Over 8 eV ε₁ often grazes zero, so the plasmon can be many eV wide, and another zero could have counted. Its energy hasn't been tested against measurement.", "The remaining notes are on the crystal's structure and ground state.", "A real form can lie above another if it is made at high pressure or temperature. DFT can also misrank two forms, as r²SCAN puts rutile above anatase, and hcp Co above bcc.", "r²SCAN binds trivalent Yb too weakly, by about 0.6 eV for each Yb atom beyond its usual error, and divalent YbCl₂ by 0.4, in our tests against measurement. It also puts Yb's filled 4f levels too high, which narrows the gap of a compound of divalent Yb or closes it."], "caution": "The crystal's structure or ground state is in some doubt; see the notes after the results.", "structure": {"cell": {"a": 7.309, "c": 4.052}, "sites": [["Yb", "3f", 0.4082, 0, 0], ["Ir", "1a", 0, 0, 0], ["Ir", "2d", "1/3", "2/3", 0.5], ["Sn", "3g", 0.7418, 0, 0.5]], "relaxed_in": "r²SCAN", "starting_structure": "a calculated one from the Materials Project"}, "values": {"unscreened_plasma_energy_of_free_electrons_eV": 2.37, "least_unscreened_plasma_energy_over_polarisations_eV": 2.23, "polarisation_of_plasmon_and_onset": "along c", "lowest_plasmon_eV": 14.95, "interband_onset_eV": null, "reflectance_percent": {"450 nm": 43, "550 nm": 50, "633 nm": 55, "650 nm": 55}, "permittivity_at_633_nm": {"ε1": -0.96, "ε2": 18}, "dip_in_reflectance": {"wavelength_nm": 440, "reflectance_percent": 43}, "interband_ε2": {"0.5 eV": 99, "0.75 eV": 64, "1 eV": 32, "1.25 eV": 36, "1.5 eV": 25, "2 eV": 18, "3 eV": 14, "5 eV": 8.9}, "plasmonic_quality_−ε1/ε2_at_633_nm": 0.05, "colour_CIELAB": {"L*": 77, "a*": 2, "b*": 6, "C*": 6}, "sunlight_absorbed_by_an_opaque_piece_percent": 42, "daylight_through_a_10_nm_film_percent": 29, "width_of_hyperbolic_range_eV": 0.0, "absorption_of_a_small_sphere_in_water_um2_per_um3": {"400 to 700 nm": 17, "700 to 1350 nm": 5.6}, "mean_interband_ε2_from_800_to_2500_nm": 47}, "ground_state": {"method": "r²SCAN", "program": "dft", "energy_above_hull_meV_per_atom": 7, "magnetic_order": "none"}, "notes_on_the_results": {"notes": ["The free electrons' plasma energy is 2.37 eV (2.2 across c and 2.6 along c). The plasmon is given for light polarised along c, where the crystal conducts best. That polarisation's ε₁ first rises through zero at 1.58 eV, but with an ε₂ of 14 that is too damped to count as a plasmon. The lowest zero that is sharp, or has little loss, is the plasmon at 14.95 eV.", "For light polarised along c, the ε₂ of the transitions between bands is already over 1 at 0.3 eV, the lowest energy that is looked at, so no onset is given. A clear window, in which it stays under 1 just above the plasmon, is looked for only where the plasmon lies under 5 eV.", "At 633 nm, by axis, ε is −5.7 + 18i across c and 8.4 + 19i along c. Depending on the polarisation, it reflects 59% across c and 48% along c, a contrast of 10 points by the unrounded values.", "Between 0.5 and 5 eV, a small sphere of it in water absorbs with its most prominent peak at 2.68 eV, where its cross-section for each volume is 24 μm² per μm³ and ε is −0.80 + 9.7i. By 5 eV that cross-section has risen further, to 48. The sphere's plasmon needs ε₁ near −3.5 and a small ε₂.", "From 1.58 eV to 2.62 eV, ε₁ is negative for one polarisation and positive for another, and that is the widest of several such stretches. But to count as hyperbolic it has to be larger in size than ε₂ in both, and no such range is 0.05 eV wide. Within that stretch it comes nearest at 1.72 eV, where ε is −7.5 + 20i across c and 5.0 + 13i along c.", "The remaining notes are on the crystal's structure and ground state.", "The crystal lies 7 meV per atom above another structure of this formula, one built by analogy with a form of YIrSn, in space group Pnma.", "Spin–orbit coupling takes the ground state's density of states at the Fermi level from 0.93 to 1.97 per eV per atom. So large a change may come from a sharp peak, and is then unreliable."]}, "run_times": {"this_property": ["r²SCAN single point with independent-particle optics (9 atoms, 396 k-points, 84 empty bands): 34 min on 4 vCPUs (AMD EPYC)."]}}